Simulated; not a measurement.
{"formula": "BaAu2", "space_group": "P6/mmm", "property": "surface energy and work function", "of": {"face": "(0 0 0 1)", "termination": "half a plane of Au, with Ba at 2.10 Å beneath it as cut"}, "method": {"name": "r²SCAN on a slab", "program": "dft", "known_error": "In our r²SCAN tests, work functions were 0.2 eV too low on average and up to 0.7 (37 faces of 16 crystals), and five elements' mean surface energies within 21% of measurement; compounds' are untested."}, "notes": ["The surface stress is rough: in our test on one face of a metal, it went from 0.8 to 1.9 N/m with the mesh and the thickness.", "The cut leaves half of one plane on each side, and a face that ends in a whole plane can have very different values.", "The cut breaks 29.6 Ba–Au (3.49 Å) and 4.9 Au–Au (2.79 Å) bonds per nm², for the two new faces together.", "The slab is bare and stoichiometric. A learned potential (PET-OMat) chose its cut and starting positions, from which r²SCAN relaxed it. A reconstruction may have been missed, and no other thickness was tried.", "The values leave out spin–orbit coupling."], "structure": {"cell": {"a": 4.841, "c": 4.196}, "sites": [["Ba", "1a", 0, 0, 0], ["Au", "2d", "1/3", "2/3", 0.5]], "relaxed_in": "r²SCAN", "starting_structure": "a measured one from the Crystallography Open Database", "slab": {"atoms": 24, "thickness_A": 16.8, "surface_cell": {"a": 4.84, "b": 8.38, "gamma": 90.0}}}, "values": {"surface_energy_J_per_m2": 0.75, "work_function_eV": 4.14, "tensile_surface_stress_averaged_over_directions_N_per_m": -0.1, "outer_atoms_move_out_from_slab_middle_A": {"Au": -0.34}}, "ground_state": {"method": "r²SCAN", "program": "dft", "energy_above_hull_meV_per_atom": 0, "magnetic_order": "none"}, "notes_on_the_results": {"notes": ["Another cut of this face gives 0.76 J/m²."]}, "run_times": {"this_property": ["The learned potential PET-OMat, first guess at the structure, which DFT may not use (3 atoms): 7 s on 4 vCPUs (AMD EPYC).", "The learned potential PET-OMat, screening and relaxations of candidate slabs, 3 runs (at most 112 atoms): from 17 s (1 face) to 75 s (12 faces) on 16 vCPUs, summing to 1.8 min.", "r²SCAN relaxation in a fixed cell (15 atoms, 64 k-points, cell with vacuum, 3 steps): 94 s on 4 vCPUs (Intel Xeon Platinum 8488C).", "r²SCAN relaxation in a fixed cell, 3 runs (cell with vacuum, 4 steps): from 15 s (12 atoms, 72 k-points) to 40 s (24 atoms, 40 k-points) on 16 vCPUs (AMD EPYC), summing to 87 s.", "r²SCAN single point, 3 runs: from 42 s (3 atoms, 2,496 k-points) to 79 s (3 atoms, 3,168 k-points) on 4 vCPUs, summing to 2.9 min.", "r²SCAN single point, 4 runs: from 11 s (6 atoms, 1,344 k-points) to 50 s (24 atoms, 84 k-points, cell with vacuum) on 16 vCPUs (AMD EPYC), summing to 2.0 min.", "Together these used 1.7 vCPU-hours.", "These runs were for 4 cuts of its faces together."]}}